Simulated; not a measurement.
{"material": "Hf0.5Zr0.5O2 with In on 12.5% of the cation sites and Nb on 12.5% of the cation sites, stress-free", "wanted": "its permittivity, stiffness and piezoelectric constants", "series": ["Hf0.5Zr0.5O2 with 4 X on cation sites and 4 Nb on cation sites, in a cell of 32 formula units, stress-free: the element X changes", "Hf0.5Zr0.5O2 with n In on cation sites and n Nb on cation sites, in a cell of 32 formula units, stress-free: the number n changes", "Fluorite oxides with 4 In on cation sites and 4 Nb on cation sites, in a cell of 32 formula units, stress-free: the host changes"], "method": "Plane-wave PAW DFT in our DFT code, at 0 K, in a neutral periodic cell of 32 formula units, Hf12Zr12In4Nb4O64, with a smooth cutoff centred at 570 eV (510 in HSE06). Structures were searched with the learned potential PET-MAD, and relaxed on the forces of r²SCAN+rVV10. The cations are in one fixed quasi-random arrangement. The search for the tetragonal phase leans against forms in which Hf and Zr lose their eighth bond, so such a form can lie lower. The cell's edges are relaxed and its angles held, but for the monoclinic one. Values in r²SCAN, PBEsol, LDA and HSE06 are each relaxed again in that functional, on its own lattice. Gaps are between the last filled and the first empty level on four k-points that include Γ, after a search for lower electronic states. Optical permittivities and Born charges are by perturbation theory, on k-points that our DFT code refines. The ions' harmonic response, the stiffness and the Berry phases are by finite differences on the k-point (¼, ¼, ¼), and in HSE06 on those four points.", "definitions": "Permittivities are relative and at fixed strain, stiffnesses are at fixed field, and piezoelectric constants are the proper ones. All are those of one domain, with no part from moving walls, hopping defects or a change of phase. Axes 1, 2 and 3 are x, y and z, which lie along or near each cell's a, b and c. In the polar phase a is the long axis, and c points along the polarisation as counted from the fluorite structure. The tetragonal phase has a cell like the fluorite's, and its fourfold axis is that of its largest shift, which is usually a. d33f is along c, with the plane across it clamped. A mean is a third of the trace. The effective polar frequency is that at which one vibration with all the Born charges' strength would give the ions' part of the permittivity. The shifts are means along axis 3, for a field or a strain along it, and linearity is tested only there. Coordinations are Hoppe's effective ones.", "known_errors": ["Mean errors of r²SCAN+rVV10 against measurements at room temperature, with marks that were set beforehand: monoclinic and polar fluorites' static permittivity, 17% on 4 values (mark 25%); bulk yttria-stabilised zirconia's static permittivity, 21% on 4 values (mark 20%) and 44% on 1 change with doping, which misses; doped tetragonal and cubic films' static permittivity, 41% on 6 values (mark 25%), which misses; yttria-stabilised zirconia's optical permittivity, 9% on 1 value (mark 10%).", "For HfO2 and its alloys alone, the sizes were off by these amounts: static permittivity −31 to +145% (8 values).", "For ZrO2 and its alloys alone, the sizes were off by these amounts: static permittivity −11 to +27% (6 values); optical permittivity +9% (1 value).", "Laboratories differ by up to about half on these permittivities. Stiffnesses, piezoelectric constants, strained films and uncompensated vacancies weren't checked against measurements.", "Against denser k-meshes, in one or two doped cells, the semilocal permittivities, stiffnesses and e33 moved by 0.2% at most, and the shears' e by under 2%, but the one k-point splits tetragonal HfO2's two equal principal values by up to 6%.", "In 16 polar cells VASP, along our DFT code's patterns of shifts, differed on average by 2.9% in the ions' part of ε33, 3.7% in e33 and 0.6% in C33.", "In 3 doped hafnias, the standard deviation between two or three quasi-random arrangements was 0 to 2% in the monoclinic phase's mean static permittivity, 1 to 5% in the polar one's, 18 to 39% in the tetragonal one's and 7 to 43% in e33.", "In 5 doped zirconias, the standard deviation between two or three quasi-random arrangements was 0 to 1% in the monoclinic phase's mean static permittivity, 1 to 10% in the polar one's, 2 to 7% in the tetragonal one's and 3 to 32% in e33."], "doubts": ["Some of these results are doubtful; see the notes after them."], "phases": {"polar orthorhombic (Pca2₁)": {"mean_static_permittivity": {"r²SCAN+rVV10": 24.5, "r²SCAN": 25.6, "PBEsol": 26.1, "LDA": 24.3, "HSE06": 25.1}, "static_permittivity_11_22_33": {"r²SCAN+rVV10": [21.3, 26.4, 25.9], "r²SCAN": [21.6, 27.8, 27.3], "PBEsol": [22.8, 28.6, 27.0], "LDA": [21.6, 26.5, 24.8], "HSE06": [20.7, 27.4, 27.1]}, "mean_optical_permittivity": {"r²SCAN+rVV10": 5.06, "r²SCAN": 5.02, "PBEsol": 5.53, "LDA": 5.54, "HSE06": 4.66}, "e33_C_per_m2": {"r²SCAN+rVV10": -1.75, "r²SCAN": -1.73, "PBEsol": -1.68, "LDA": -1.78, "HSE06": -1.84}, "e31_C_per_m2": {"r²SCAN+rVV10": -2.55, "r²SCAN": -3.11, "PBEsol": -2.5, "LDA": -1.95, "HSE06": -3.48}, "e32_C_per_m2": {"r²SCAN+rVV10": -1.88, "r²SCAN": -1.99, "PBEsol": -1.79, "LDA": -1.64, "HSE06": -2.04}, "e15_C_per_m2": {"r²SCAN+rVV10": -0.38, "r²SCAN": -0.49, "PBEsol": -0.39, "LDA": -0.28, "HSE06": -0.57}, "e24_C_per_m2": {"r²SCAN+rVV10": 0.69, "r²SCAN": 0.66, "PBEsol": 0.73, "LDA": 0.74, "HSE06": 0.54}, "d33_pm_per_V": {"r²SCAN+rVV10": -2.5, "r²SCAN": -2.2, "PBEsol": -2.5, "LDA": -3.1, "HSE06": -2.5}, "d31_pm_per_V": {"r²SCAN+rVV10": -6.4, "r²SCAN": -10.0, "PBEsol": -6.6, "LDA": -3.7, "HSE06": -13.3}, "d32_pm_per_V": {"r²SCAN+rVV10": -2.0, "r²SCAN": -1.8, "PBEsol": -1.9, "LDA": -1.8, "HSE06": -1.4}, "d15_pm_per_V": {"r²SCAN+rVV10": -4.6, "r²SCAN": -6.5, "PBEsol": -5.0, "LDA": -3.2, "HSE06": -8.2}, "d24_pm_per_V": {"r²SCAN+rVV10": 7.9, "r²SCAN": 7.9, "PBEsol": 9.1, "LDA": 8.6, "HSE06": 6.2}, "d33f_pm_per_V": {"r²SCAN+rVV10": -4.79, "r²SCAN": -4.74, "PBEsol": -4.8, "LDA": -4.88, "HSE06": -5.01}, "C11_C22_C33_GPa": {"r²SCAN+rVV10": [325, 377, 366], "r²SCAN": [279, 371, 366], "PBEsol": [310, 361, 351], "LDA": [364, 383, 364], "HSE06": [245, 377, 371]}, "C23_C13_C12_GPa": {"r²SCAN+rVV10": [124, 90, 127], "r²SCAN": [121, 74, 107], "PBEsol": [122, 90, 124], "LDA": [132, 112, 151], "HSE06": [119, 58, 94]}, "C44_C55_C66_GPa": {"r²SCAN+rVV10": [87, 82, 121], "r²SCAN": [84, 73, 114], "PBEsol": [80, 76, 113], "LDA": [86, 87, 125], "HSE06": [86, 67, 110]}, "Hill_bulk_and_shear_moduli_GPa": {"r²SCAN+rVV10": [193, 105], "r²SCAN": [177, 99], "PBEsol": [187, 98], "LDA": [211, 106], "HSE06": [164, 97]}, "gap_eV": {"r²SCAN+rVV10": 3.48, "r²SCAN": 3.5, "PBEsol": 3.06, "LDA": 3.07, "HSE06": 4.71}, "lattice_constants_A": {"r²SCAN+rVV10": [5.255, 5.024, 5.063], "r²SCAN": [5.278, 5.036, 5.079], "PBEsol": [5.251, 5.022, 5.06], "LDA": [5.2, 4.984, 5.016], "HSE06": [5.276, 5.028, 5.073]}, "what_explains_them_in_r²SCAN+rVV10": {"volume_per_cation_site_A3": 33.42, "density_g_per_cm3": 7.905, "by_element": {"In": {"coordination": 6.5, "bond_A": 2.192, "bader_charge_e": 2.03, "mean_born_charge_e": 3.69, "shift_against_O_pm_per_MV_per_cm": 0.86, "shift_against_O_pm_per_percent_of_strain": -1.52}, "Hf": {"coordination": 6.7, "bond_A": 2.13, "bader_charge_e": 2.73, "mean_born_charge_e": 5.28, "shift_against_O_pm_per_MV_per_cm": 0.84, "shift_against_O_pm_per_percent_of_strain": -1.16}, "Zr": {"coordination": 6.7, "bond_A": 2.142, "bader_charge_e": 2.69, "mean_born_charge_e": 5.37, "shift_against_O_pm_per_MV_per_cm": 0.86, "shift_against_O_pm_per_percent_of_strain": -1.23}, "Nb": {"coordination": 6.3, "bond_A": 2.038, "bader_charge_e": 2.88, "mean_born_charge_e": 6.23, "shift_against_O_pm_per_MV_per_cm": 0.85, "shift_against_O_pm_per_percent_of_strain": -1.11}, "O": {"coordination": 3.3, "bond_A": 2.124, "bader_charge_e": -1.32, "mean_born_charge_e": -2.62}}, "largest_shear_stress_that_the_held_shape_leaves_GPa": 0.4, "anions'_mean_polar_shift_A": 0.284, "effective_polar_frequency_per_cm": 300, "ions'_part_of_the_permittivity_33": {"linear": 21.0, "between fields of ±1 MV/cm": 21.0}, "with_the_ions_clamped": {"e33_C_per_m2": 0.63, "C33_GPa": 430}, "ions'_part_of_e33_C_per_m2": {"linear": -2.38, "between strains of ±0.5%": -2.39}}}, "tetragonal (P4₂/nmc)": {"mean_static_permittivity": {"r²SCAN+rVV10": 98.9, "r²SCAN": 63.9, "PBEsol": 75.1, "LDA": 76.7, "HSE06": 59.4}, "static_permittivity's_principal_values": {"r²SCAN+rVV10": [18.2, 70.4, 208.0], "r²SCAN": [18.5, 70.1, 103.1], "PBEsol": [19.7, 78.7, 126.9], "LDA": [18.9, 64.4, 146.8], "HSE06": [18.6, 69.6, 90.0]}, "mean_optical_permittivity": {"r²SCAN+rVV10": 5.01, "r²SCAN": 4.96, "PBEsol": 5.47, "LDA": 5.53, "HSE06": 4.62}, "gap_eV": {"r²SCAN+rVV10": 3.7, "r²SCAN": 3.75, "PBEsol": 3.25, "LDA": 3.18, "HSE06": 5.0}, "lattice_constants_A": {"r²SCAN+rVV10": [5.235, 5.068, 5.067], "r²SCAN": [5.279, 5.076, 5.082], "PBEsol": [5.233, 5.062, 5.068], "LDA": [5.15, 5.026, 5.02], "HSE06": [5.277, 5.064, 5.076]}, "share_of_Hf_and_Zr_with_eight_bonds_of_those_that_vacancies_allow": {"r²SCAN+rVV10": 0.88, "r²SCAN": 0.62, "PBEsol": 0.67, "LDA": 1.0, "HSE06": 0.58}, "no_value": {"r²SCAN+rVV10": "It's unstable against some strain, so nothing that rests on its stiffness is given."}, "what_explains_them_in_r²SCAN+rVV10": {"volume_per_cation_site_A3": 33.61, "density_g_per_cm3": 7.861, "by_element": {"In": {"coordination": 6.0, "bond_A": 2.176, "bader_charge_e": 2.03, "mean_born_charge_e": 3.64, "shift_against_O_pm_per_MV_per_cm": 5.51}, "Hf": {"coordination": 6.4, "bond_A": 2.13, "bader_charge_e": 2.74, "mean_born_charge_e": 5.34, "shift_against_O_pm_per_MV_per_cm": 6.16}, "Zr": {"coordination": 6.4, "bond_A": 2.14, "bader_charge_e": 2.7, "mean_born_charge_e": 5.42, "shift_against_O_pm_per_MV_per_cm": 7.3}, "Nb": {"coordination": 5.0, "bond_A": 1.961, "bader_charge_e": 2.86, "mean_born_charge_e": 6.07, "shift_against_O_pm_per_MV_per_cm": 3.63}, "O": {"coordination": 3.0, "bond_A": 2.111, "bader_charge_e": -1.32, "mean_born_charge_e": -2.62}}, "largest_shear_stress_that_the_held_shape_leaves_GPa": 0.2, "anions'_mean_tetragonal_shift_along_a_b_c_A": [0.31, 0.06, 0.03], "effective_polar_frequency_per_cm": 136, "ions'_part_of_the_permittivity_33": {"linear": 202.8, "between fields of ±1 MV/cm": 141.9}}}, "monoclinic (P2₁/c)": {"mean_static_permittivity": {"r²SCAN+rVV10": 20.0, "r²SCAN": 20.3, "PBEsol": 21.0, "LDA": 19.9, "HSE06": 19.8}, "static_permittivity's_principal_values": {"r²SCAN+rVV10": [16.0, 21.4, 22.6], "r²SCAN": [16.3, 21.5, 23.1], "PBEsol": [16.9, 22.3, 23.9], "LDA": [16.0, 21.2, 22.6], "HSE06": [16.0, 20.8, 22.5]}, "mean_optical_permittivity": {"r²SCAN+rVV10": 4.91, "r²SCAN": 4.86, "PBEsol": 5.34, "LDA": 5.35, "HSE06": 4.51}, "Hill_bulk_and_shear_moduli_GPa": {"r²SCAN+rVV10": [161, 89]}, "gap_eV": {"r²SCAN+rVV10": 3.33, "r²SCAN": 3.32, "PBEsol": 2.88, "LDA": 2.91, "HSE06": 4.52}, "lattice_constants_A": {"r²SCAN+rVV10": [5.267, 5.098, 5.198], "r²SCAN": [5.319, 5.126, 5.187], "PBEsol": [5.281, 5.104, 5.185], "LDA": [5.216, 5.056, 5.156], "HSE06": [5.323, 5.128, 5.164]}, "what_explains_them_in_r²SCAN+rVV10": {"angles_deg": [90.0, 90.0, 98.9], "volume_per_cation_site_A3": 34.48, "density_g_per_cm3": 7.664, "by_element": {"In": {"coordination": 6.5, "bond_A": 2.184, "bader_charge_e": 2.03, "mean_born_charge_e": 3.65, "shift_against_O_pm_per_MV_per_cm": 0.61}, "Hf": {"coordination": 6.7, "bond_A": 2.128, "bader_charge_e": 2.72, "mean_born_charge_e": 5.24, "shift_against_O_pm_per_MV_per_cm": 0.57}, "Zr": {"coordination": 6.7, "bond_A": 2.136, "bader_charge_e": 2.68, "mean_born_charge_e": 5.3, "shift_against_O_pm_per_MV_per_cm": 0.58}, "Nb": {"coordination": 6.4, "bond_A": 2.039, "bader_charge_e": 2.88, "mean_born_charge_e": 6.21, "shift_against_O_pm_per_MV_per_cm": 0.61}, "O": {"coordination": 3.4, "bond_A": 2.124, "bader_charge_e": -1.32, "mean_born_charge_e": -2.59}}, "largest_shear_stress_that_the_held_shape_leaves_GPa": 0.5, "effective_polar_frequency_per_cm": 336, "ions'_part_of_the_permittivity_33": {"linear": 16.3, "between fields of ±1 MV/cm": 16.3}}}}, "changes": {"from": "Hf0.5Zr0.5O2, stress-free", "the polar phase's mean static permittivity": {"r²SCAN+rVV10": 1.6, "r²SCAN": 2.0, "PBEsol": 1.9, "LDA": 1.6, "HSE06": 2.4, "methods_agree_on_the_sign": "yes"}, "the polar phase's e33, in C/m²": {"r²SCAN+rVV10": -0.23, "r²SCAN": -0.36, "PBEsol": -0.24, "LDA": -0.17, "HSE06": -0.49, "methods_agree_on_the_sign": "yes"}, "the polar phase's d33 with its plane clamped, in pm/V": {"r²SCAN+rVV10": -0.91, "r²SCAN": -1.26, "PBEsol": -0.98, "LDA": -0.72, "HSE06": -1.69, "methods_agree_on_the_sign": "yes"}, "the tetragonal phase's mean static permittivity": {"r²SCAN+rVV10": 38.7, "r²SCAN": -13.4, "PBEsol": 11.7, "LDA": 30.5, "HSE06": -3.5, "methods_agree_on_the_sign": "no"}, "the monoclinic phase's mean static permittivity": {"r²SCAN+rVV10": 1.5, "r²SCAN": 1.5, "PBEsol": 1.6, "LDA": 1.4, "HSE06": 1.7, "methods_agree_on_the_sign": "yes"}}, "r²SCAN+rVV10_structure_of_the_polar_phase": {"cell_A": [[10.51, 0.0, 0.0], [0.0, 10.049, 0.0], [0.0, 0.0, 10.127]], "fractional_positions": {"In": "0.9848 0.9948 0.9949; 0.5124 0.7524 0.7443; 0.4798 0.4969 0.4973; 0.2344 0.2509 0.9957", "Hf": "0.9824 0.9917 0.4998; 0.0130 0.7614 0.2478; 0.9850 0.4932 0.4994; 0.0173 0.2587 0.7474; 0.7316 0.7590 0.5002; 0.7356 0.2590 0.4994; 0.5165 0.7594 0.2506; 0.4845 0.4911 0.0025; 0.5156 0.2599 0.7505; 0.2647 0.9912 0.2471; 0.2359 0.7590 0.0028; 0.2342 0.7620 0.5027", "Zr": "0.0123 0.7593 0.7480; 0.9875 0.4924 0.9995; 0.0197 0.2560 0.2495; 0.7634 0.9903 0.7518; 0.7668 0.9915 0.2502; 0.7347 0.7608 0.0024; 0.7673 0.4929 0.2484; 0.7344 0.2574 0.0024; 0.4843 0.9887 0.9986; 0.4860 0.9907 0.5053; 0.2649 0.9893 0.7523; 0.2348 0.2582 0.5034", "Nb": "0.7670 0.4898 0.7502; 0.5161 0.2593 0.2517; 0.2677 0.4914 0.7539; 0.2654 0.4913 0.2504", "O": "0.8646 0.8491 0.8707; 0.8819 0.8554 0.6229; 0.8669 0.8552 0.3754; 0.8801 0.8518 0.1273; 0.9341 0.5836 0.8113; 0.8151 0.5886 0.5769; 0.9350 0.5921 0.3215; 0.8171 0.5884 0.0678; 0.8605 0.3598 0.8699; 0.8871 0.3573 0.6236; 0.8648 0.3587 0.3757; 0.8873 0.3569 0.1232; 0.9290 0.0939 0.8097; 0.8142 0.0897 0.5644; 0.9331 0.0903 0.3217; 0.8107 0.0900 0.0716; 0.6185 0.8876 0.8749; 0.6340 0.8990 0.6215; 0.6162 0.8974 0.3735; 0.6309 0.8943 0.1261; 0.6899 0.6420 0.8183; 0.5672 0.6671 0.5580; 0.6837 0.6604 0.3184; 0.5662 0.6585 0.0694; 0.6151 0.3953 0.8760; 0.6469 0.3926 0.6329; 0.6084 0.3869 0.3741; 0.6346 0.3932 0.1273; 0.6779 0.1574 0.8261; 0.5661 0.1647 0.5707; 0.6820 0.1663 0.3149; 0.5618 0.1639 0.0804; 0.3624 0.8563 0.8790; 0.3775 0.8559 0.6235; 0.3663 0.8593 0.3736; 0.3851 0.8496 0.1255; 0.4265 0.5824 0.8226; 0.3086 0.5925 0.5845; 0.4261 0.5898 0.3061; 0.3123 0.5840 0.0737; 0.3641 0.3588 0.8743; 0.3820 0.3568 0.6285; 0.3597 0.3572 0.3671; 0.3944 0.3574 0.1324; 0.4331 0.0918 0.8198; 0.3176 0.0892 0.5669; 0.4381 0.1030 0.3182; 0.3192 0.0809 0.0720; 0.1180 0.8858 0.8752; 0.1308 0.8962 0.6240; 0.1150 0.8892 0.3758; 0.1400 0.8866 0.1306; 0.1852 0.6489 0.8172; 0.0649 0.6636 0.5636; 0.1871 0.6497 0.3163; 0.0639 0.6621 0.0659; 0.1181 0.3981 0.8709; 0.1372 0.4010 0.6278; 0.1195 0.3983 0.3758; 0.1406 0.4034 0.1312; 0.1802 0.1589 0.8066; 0.0633 0.1654 0.5645; 0.1853 0.1566 0.3235; 0.0669 0.1635 0.0761"}}, "notes_on_the_results": {"doubts": ["In r²SCAN, PBEsol and HSE06 the tetragonal cell has distorted with the cell's own period, and only 58 to 67% of the Hf and Zr that could have eight bonds keep them. That can halve its permittivity. The other methods are in a less distorted form.", "In r²SCAN+rVV10 the tetragonal cell would deform if it were wholly free, so its permittivity is only that of a held cell. The other methods weren't tested for that.", "The tetragonal phase's ions don't respond linearly to fields of ±1 MV/cm in r²SCAN+rVV10, so its linear values may hold only for much smaller ones.", "The methods disagree widely on the tetragonal phase's mean static permittivity: from 59.4 to 98.9."]}, "run_times": ["one phase's search with PET-MAD, and its r²SCAN+rVV10 relaxations in our DFT code, 6 runs (96 atoms): 156 to 614 s each on 8 vCPUs (AMD EPYC).", "r²SCAN+rVV10 relaxations and responses to fields and strains, for 3 phases, in our DFT code (96 atoms): 287 s on one H200.", "the phases relaxed again in r²SCAN, in our DFT code, with steps from PET-MAD (96 atoms): 201 s on 8 vCPUs (Intel Xeon).", "r²SCAN relaxations and responses to fields and strains, for 3 phases, in our DFT code (96 atoms): 130 s on one H200.", "the phases relaxed again in PBEsol, in our DFT code, with steps from PET-MAD (96 atoms): 185 s on 8 vCPUs (AMD EPYC).", "PBEsol relaxations and responses to fields and strains, for 3 phases, in our DFT code (96 atoms): 143 s on one H200.", "the phases relaxed again in LDA, in our DFT code, with steps from PET-MAD (96 atoms): 195 s on 8 vCPUs (AMD EPYC).", "LDA relaxations and responses to fields and strains, for 3 phases, in our DFT code (96 atoms): 118 s on one H200.", "HSE06 relaxations and responses to fields and strains, for 3 phases, in our DFT code (96 atoms): 501 s on one H200."]}